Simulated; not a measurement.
{"formula": "TaON", "space_group": "I4_1md", "property": "infrared spectrum", "method": {"name": "r²SCAN, from the harmonic vibrations at Γ and the Born charges", "program": "dft", "known_error": "In our tests of r²SCAN on 200 measured infrared and Raman lines of 41 crystals, half of the frequencies were within 1.6% and nine in ten within 7%, soft ones worst, but no intensity was compared with a measurement."}, "notes": ["By symmetry, the optical modes are 3B1, seen in Raman spectra alone; and 2A1 + 5E, seen in both Raman and infrared spectra.", "Only a few kinds of bond are examined in naming a mode's motion, so it may also stretch others.", "The lines are at their harmonic, transverse frequencies. Stability away from Γ wasn't calculated. Intensities are areas, averaged over directions and for a mole of the formula as it's written. A relative one has the largest as 100, and is null where symmetry forbids the line. Brackets give the direction of the field that is absorbed. Only the main shares of the kinetic energy are given.", "The values leave out spin–orbit coupling.", "The remaining notes are on the crystal's structure and ground state.", "The gap in r²SCAN is typically 20 to 30% too narrow, by our tests."], "values": {"infrared_active_lines": 7, "strongest_line_cm-1": 512, "its_intensity_km_per_mol": 3519, "total_intensity_km_per_mol": 6937, "highest_polar_longitudinal_frequency_cm-1": 848, "lines": [{"frequency_cm-1": 99, "symmetry": "E (⊥ c)", "relative_intensity": 2, "raman_active": true, "kinetic_energy": "Ta 98%"}, {"frequency_cm-1": 188, "symmetry": "E (⊥ c)", "relative_intensity": 7, "raman_active": true, "kinetic_energy": "O 78%, N 20%"}, {"frequency_cm-1": 208, "symmetry": "B1", "relative_intensity": null, "raman_active": true, "kinetic_energy": "Ta 89%"}, {"frequency_cm-1": 237, "symmetry": "A1 (∥ c)", "relative_intensity": 22, "raman_active": true, "kinetic_energy": "O 87%", "motion": "stretches Ta–O"}, {"frequency_cm-1": 299, "symmetry": "E (⊥ c)", "relative_intensity": 42, "raman_active": true, "kinetic_energy": "N 72%, O 17%"}, {"frequency_cm-1": 380, "symmetry": "B1", "relative_intensity": null, "raman_active": true, "kinetic_energy": "O 90%", "motion": "stretches Ta–O"}, {"frequency_cm-1": 512, "symmetry": "E (⊥ c)", "relative_intensity": 100, "raman_active": true, "kinetic_energy": "O 51%, N 46%", "motion": "stretches Ta–O and Ta–N"}, {"frequency_cm-1": 696, "symmetry": "E (⊥ c)", "relative_intensity": 0, "raman_active": true, "kinetic_energy": "N 54%, O 45%", "motion": "stretches Ta–N and Ta–O"}, {"frequency_cm-1": 707, "symmetry": "A1 (∥ c)", "relative_intensity": 24, "raman_active": true, "kinetic_energy": "N 91%", "motion": "stretches Ta–N"}, {"frequency_cm-1": 793, "symmetry": "B1", "relative_intensity": null, "raman_active": true, "kinetic_energy": "N 99%", "motion": "stretches Ta–N"}]}, "structure": {"cell": {"a": 3.907, "c": 10.279}, "sites": [["Ta", "4a", 0, 0, 0], ["O", "4a", 0, 0, 0.2279], ["N", "4a", 0, 0, 0.8112]], "relaxed_in": "r²SCAN", "starting_structure": "a calculated one from the Alexandria database"}, "ground_state": {"method": "r²SCAN", "program": "dft", "energy_above_hull_meV_per_atom": 74, "magnetic_order": "none"}, "notes_on_the_results": {"notes": ["The Born charges, as means over directions and each element's atoms, are 6.89 for Ta, −3.33 for O and −3.56 for N. A line's dipole needn't follow from the mean Born charges, since their principal values run from −6.16 to −1.34 for O and from −5.66 to −1.16 for N.", "The remaining notes are on the crystal's structure and ground state.", "The crystal lies 74 meV per atom above another structure of this formula, a measured one (COD 1525454) in space group P2_1/c."]}, "run_times": {"this_property": ["r²SCAN DFPT Γ-point phonons, permittivity and Born charges with their ground state (6 atoms, 200 k-points, further k-points of its own for the field's response): 45 s on 4 vCPUs (Intel Xeon)."]}}